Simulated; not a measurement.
{"formula": "Cr2AlB2", "space_group": "P4/mbm", "property": "orbital make-up of the electronic states", "method": {"name": "r²SCAN, with Löwdin's projections of the states", "program": "our DFT code", "known_error": "In our tests on 61 crystals, our DFT code and VASP agreed within 0.05 eV on a centre and 1 point on a share nine times in ten, but another choice of orbitals often changes a share by 10 to 60% of itself, and typically moves a centre by 0.1 eV, or by 0.3 for an early metal's d and 0.7 for a metal's p."}, "notes": ["Our DFT code projects the states on free atoms' orbitals, made orthogonal by Löwdin's method, and our own script averages over energy, so counts and shares are approximate.", "A shell's centre is the mean energy of the middle 80% of its filled states, over all its element's atoms, and its marks are the means around their 10% and 90% points. Its count includes its share of the bonds, so a formally empty shell has one too.", "Energies are from the Fermi level, and states are counted down to −17 eV. A shell may have gaps between its marks, so its centre is a mean and needn't be a level. Weight in a distant band can pull a mark far out, and the centre too.", "Densities of states are of both spins, and are converged to about 5%, except beside narrow peaks and in dips. Those at the Fermi level are averaged over about 0.1 eV, so beside a steep edge they take in its tail.", "The rest of the states lies in shells that aren't named, such as most elements' outer s, or in no orbital, as between the atoms. Most metals' empty p shells aren't projected on, so their neighbours' counts and shares take in part of that weight.", "The remaining notes are on the crystal's structure and ground state.", "r²SCAN puts the magnetic metals Cr, Fe and Co too low in energy beside many of their compounds, so one that has been made can seem unstable, most of all where that element is among its competing phases."], "caution": "The crystal's structure or ground state is in some doubt; see the notes after the results.", "structure": {"cell": {"a": 5.568, "c": 2.928}, "sites": [["Cr", "4g", 0.1717, 0.6717, 0], ["Al", "2b", 0, 0, 0.5], ["B", "4h", 0.3869, 0.8869, 0.5]], "relaxed_in": "r²SCAN", "starting_structure": "a calculated one from the Alexandria database"}, "values": {"filled_shells": {"Cr 3d": {"electrons_per_atom": 5.3, "centre_eV": -2.23, "lower_mark_eV": -6.0, "upper_mark_eV": -0.4}, "Al 3p": {"electrons_per_atom": 1.9, "centre_eV": -5.12, "lower_mark_eV": -10.3, "upper_mark_eV": -1.9}, "B 2p": {"electrons_per_atom": 2.6, "centre_eV": -4.58, "lower_mark_eV": -8.7, "upper_mark_eV": -1.9}}, "states_at_the_fermi_level_per_eV_per_atom": 0.42, "mean_states_per_eV_per_atom_in_ranges_from_the_fermi_level": {"−1.5 to 0 eV": 0.67, "−0.3 to 0 eV": 0.57, "0 to 0.3 eV": 0.35, "0 to 1.5 eV": 0.41}, "shares_at_the_fermi_level_percent": {"Cr 3d": 90, "B 2p": 4, "Al 3p": 3, "the rest": 3}, "states_at_the_fermi_level_per_eV_per_atom_of_its_element": {"Cr 3d": 0.95, "Al 3p": 0.066, "B 2p": 0.046}}, "ground_state": {"method": "r²SCAN", "program": "our DFT code", "energy_above_hull_meV_per_atom": 23, "magnetic_order": "antiferromagnetic"}, "notes_on_the_results": {"notes": ["Within 1.5 eV of the Fermi level the density of states, per eV and atom and averaged over about 0.1 eV, is highest (1.20) at +1.45 eV. Within 1.5 eV of the Fermi level it is lowest (0.15) at +0.85 eV.", "The remaining notes are on the crystal's structure and ground state.", "The crystal lies 23 meV per atom above another structure of this formula, one from the Materials Project in space group Cmmm.", "DFT often gives a metal weak moments that the real one lacks, so this one's may not be real."]}, "run_times": {"this_property": ["Our DFT code, r²SCAN single point with density of states (10 atoms, 588 k-points, 3,168-point k-mesh for the density of states, spin-polarised): 50 s on 16 vCPUs (AMD EPYC)."]}}